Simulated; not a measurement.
{"formula": "Lu2Ge2O7", "space_group": "Fd-3m", "property": "refractive index and optical absorption", "method": {"name": "r²SCAN by independent particles, moved to HSE06's gap, without excitons, local fields, phonons or spin–orbit coupling", "program": "dft", "known_error": "In our tests on 54 crystals with direct gaps over 1.2 eV, it missed the refractive index measured below the gap by 3% on average, while Abbe numbers were about a quarter too high, and absorption near the edge was often only half the measured."}, "notes": ["r²SCAN puts lutetium's filled 4f level too high, so it may form the valence top here or mix into it, where a real crystal's doesn't.", "The remaining notes are on the crystal's structure and ground state.", "The gap in r²SCAN is typically 20 to 30% too narrow, by our tests."], "structure": {"origin_choice": 2, "cell": {"a": 9.815}, "sites": [["Lu", "16c", 0, 0, 0], ["Ge", "16d", 0.5, 0.5, 0.5], ["O", "8a", 0.125, 0.125, 0.125], ["O", "48f", 0.4218, 0.125, 0.125]], "relaxed_in": "r²SCAN", "starting_structure": "a guess, made by putting other elements into another crystal's structure, and relaxing or resizing it with learned potentials"}, "values": {"refractive_index_at_long_wavelengths": 1.97, "electronic_permittivity": 3.88, "refractive_index_at_589_nm": 2.0, "abbe_number": 52, "onset_of_direct_absorption_at_1_per_μm_eV": 5.56, "onset_above_band_gap_eV": 0.27, "onset_of_direct_absorption_at_10_per_μm_eV": 6.6, "direct_absorption_at_589_nm_per_μm": 0, "efficiency_of_an_ideal_solar_cell_0.5_μm_thick_by_direct_absorption_percent": 0.0}, "ground_state": {"method": "r²SCAN", "program": "dft", "energy_above_hull_meV_per_atom": 0, "magnetic_order": "none"}, "notes_on_the_results": {"notes": ["Every transition is moved up by 1.03 eV, which makes the least direct gap 5.49 eV, as in HSE06. The band gap in HSE06 is 5.29 eV, and without phonons nothing is absorbed between the two.", "The transition across r²SCAN's least direct gap, at Γ, is forbidden or nearly so: its Kane energy 2|p|²/m is under 0.01 eV. The first transition at that point whose mean Kane energy is 1 eV or more lies 0.05 eV higher.", "Up to 12 eV, the mean ε₂, smoothed, has a peak of 5.8 at 9.6 eV.", "The onsets share the error of HSE06's gap. In our tests on crystals other than halides to which it gave 4 to 6 eV, HSE06 missed 14 measured band gaps by 0.4 eV on average, nearly always too narrow, and 28 edges of absorption by as much, either way."]}, "run_times": {"this_property": ["HSE06 single point with band energies, 2 runs (22 atoms, 3×3×3 k-mesh): 16 s (bands at 3 k-points) and 22 s (bands at 1 k-point) on 16 vCPUs (AMD EPYC).", "r²SCAN single point with independent-particle optics, 2 runs (22 atoms, 4×4×4 k-mesh): 19 s (1 k-point for the optics, 55 empty bands) and 3.0 min (77 empty bands) on 4 vCPUs.", "Together these used 23 vCPU-minutes."]}}